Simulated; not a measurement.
{"formula": "Sc2RuGa3", "space_group": "P6_3/mmc", "property": "optical response and colour of a metal", "method": {"name": "r²SCAN", "program": "dft", "known_error": "In our tests on 21 metals, its reflectance near 633 nm missed the measured one by 4 percentage points in the median, but by 19 to 28 in copper, TiN and AuAl₂, and in an earlier test by 38 in VN."}, "notes": ["The spectrum is that of independent particles, without local fields or spin–orbit coupling. The free electrons' damping isn't calculated, but taken as 0.1 eV. The transitions between bands are smeared by 0.1 eV, and their lifetimes, which would smooth peaks and dips, are left out.", "A reflectance is a flat surface's at normal incidence, and the colour is that of its mirror reflection in daylight. They and ε are means over polarisations. The film is free-standing and has that mean ε, and the sunlight is AM1.5G. The sphere is far smaller than the wavelength, and a value for a range is a mean over photon energy.", "These are the figures of the magnetic order that is given, and can change much with that order. The plasma energy and colour can be far off if the moments are false.", "The lowest plasmon is taken as the first energy at which ε₁ rises through zero with an ε₂ under 2, or under 5 if that zero is sharp. The strongest peak of energy loss can lie far higher. Over 8 eV ε₁ often grazes zero, so the plasmon can be many eV wide, and another zero could have counted. Its energy hasn't been tested against measurement."], "caution": "The crystal's structure or ground state is in some doubt; see the notes after the results.", "values": {"unscreened_plasma_energy_of_free_electrons_eV": 2.24, "least_unscreened_plasma_energy_over_polarisations_eV": 2.13, "polarisation_of_plasmon_and_onset": "none, as they are those of the mean ε", "lowest_plasmon_eV": 15.65, "interband_onset_eV": null, "reflectance_percent": {"450 nm": 49, "550 nm": 53, "633 nm": 53, "650 nm": 53}, "permittivity_at_633_nm": {"ε1": 4.6, "ε2": 22}, "interband_ε2": {"0.5 eV": 33, "0.75 eV": 29, "1 eV": 34, "1.25 eV": 34, "1.5 eV": 26, "2 eV": 22, "3 eV": 16, "5 eV": 10}, "colour_CIELAB": {"L*": 78, "a*": -1, "b*": 4, "C*": 4}, "sunlight_absorbed_by_an_opaque_piece_percent": 46, "daylight_through_a_10_nm_film_percent": 21, "width_of_hyperbolic_range_eV": 0.0, "absorption_of_a_small_sphere_in_water_um2_per_um3": {"400 to 700 nm": 13, "700 to 1350 nm": 4.0}, "mean_interband_ε2_from_800_to_2500_nm": 31}, "structure": {"cell": {"a": 5.226, "c": 8.439}, "sites": [["Sc", "4f", "1/3", "2/3", 0.0529], ["Ru", "2a", 0, 0, 0], ["Ga", "6h", 0.8328, 0.6656, 0.25]], "relaxed_in": "r²SCAN", "starting_structure": "a calculated one from the Alexandria database"}, "ground_state": {"method": "r²SCAN", "program": "dft", "energy_above_hull_meV_per_atom": 0, "magnetic_order": "ferromagnetic", "kind_of_order_is_decided_in_this_method": false}, "notes_on_the_results": {"notes": ["The free electrons' plasma energy is 2.24 eV (2.3 across c and 2.1 along c). The mean ε₁ first rises through zero at 0.35 eV, but with an ε₂ of 51 that is too damped to count as a plasmon. The lowest zero that is sharp, or has little loss, is the plasmon at 15.65 eV.", "Up to 8 eV, the mean ε₂ of the transitions between bands has a local peak of 36 at 1.1 eV. It is already over 1 at 0.3 eV, the lowest energy that is looked at, so no onset is given. A clear window, in which it stays under 1 just above the plasmon, is looked for only where the plasmon lies under 5 eV.", "At 633 nm, depending on the polarisation, it reflects 51% across c and 55% along c, a contrast of 4 points.", "The absorption of a small sphere of it in water has no strong, clear peak between 0.5 and 5 eV, but rises to 51 μm² per μm³ by 5 eV. The sphere's plasmon needs ε₁ near −3.5 and a small ε₂.", "From 4.09 eV to 4.30 eV, ε₁ is negative for one polarisation and positive for another, and that is the widest of several such stretches. But to count as hyperbolic it has to be larger in size than ε₂ in both, and no such range is 0.05 eV wide. Within that stretch it comes nearest at 4.16 eV, where ε is 1.5 + 12i across c and −1.9 + 16i along c.", "The remaining notes are on the crystal's structure and ground state.", "The magnetic order is undecided, since the lowest states are too close to rank with confidence. DFT often gives a metal weak moments that the real one lacks, so this one's may not be real."]}, "run_times": {"this_property": ["r²SCAN single point with independent-particle optics (12 atoms, 600 k-points, 170 bands, k·p interpolation between the k-points, spin-polarised): 75 s on 16 vCPUs (AMD EPYC)."]}}